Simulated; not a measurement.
{"formula": "Cs2CrO4", "space_group": "Pnma", "property": "relaxed structure and ground state", "method": {"name": "LDA", "program": "dft", "in_general": "The crystal is relaxed with density functional theory in a plane-wave PAW code, using LDA, the local density approximation, with spin. DFT starts from a learned potential's guess (PET-MAD or PET-OMat) where that lies near the starting structure, and from the starting structure too where the guess goes far. A few collinear magnetic orders are tried wherever a moment survives, and the relaxation keeps the starting symmetry unless such an order lowers it. All this is at 0 K, for perfectly ordered crystals, without zero-point energy, spin–orbit coupling, a Hubbard U or long-range dispersion forces.", "caveats": ["Its PAW files were made for PBE, and in tests two programs' LDA formation energies typically differed by 0.01 eV per atom, and by 0.02 in oxides."]}, "values": {"volume_Å3_per_atom": 19.23, "density_g_per_cm3": 4.71, "formation_energy_eV_per_atom": -2.286, "band_gap_eV": 3.16, "least_direct_gap_eV": 3.2, "magnetic_order": "none"}, "structure": {"cell": {"a": 8.192, "b": 6.063, "c": 10.842}, "sites": [["Cs", "4c", 0.0196, 0.25, 0.1946], ["Cs", "4c", 0.3316, 0.25, 0.9078], ["Cr", "4c", 0.2635, 0.25, 0.5786], ["O", "4c", 0.2105, 0.25, 0.433], ["O", "4c", 0.4622, 0.25, 0.5902], ["O", "8d", 0.1895, 0.0287, 0.6443]], "relaxed_in": "LDA", "starting_structure": "a measured one from the Crystallography Open Database", "before_relaxation": {"space_group": "Pnma", "cell": {"a": 8.363, "b": 6.226, "c": 11.135}, "sites": [["Cs", "4c", 0.019, 0.25, 0.2], ["Cs", "4c", 0.322, 0.25, 0.917], ["Cr", "4c", 0.242, 0.25, 0.583], ["O", "4c", 0.178, 0.25, 0.447], ["O", "4c", 0.433, 0.25, 0.583], ["O", "8d", 0.178, 0.039, 0.65]]}}, "measured": ["Measured at an unlisted temperature: a = 8.363 Å, b = 6.226 Å and c = 11.135 Å (Miller, Zeitschrift für Kristallographie, 1938; COD 1010443). Cells that old were often given in kX units, and so may be 0.2% too short. The relaxed volume is 7.1% smaller. In the measured cell, the relaxed fractional coordinates put the farthest atom 0.31 Å from its measured place. One Cr atom's 4 nearest O in the measured crystal lie at a mean of 1.60 Å, and in the relaxed one the same atoms lie at a mean of 1.64 Å. Either the calculation or the measurement may be at fault, since published coordinates are often much less sure than the cell."], "notes_on_the_results": {"notes": ["Relaxed Cs₂CrO₄: space group Pnma, 28 atoms in the primitive cell, 19.23 Å³ per atom, 4.71 g/cm³", "Neighbours: Cs1 has 9 O at 2.89 to 3.24 Å. Cs2 has 11 O at 3.03 to 3.61 Å and 4 Cr (1 at 3.54, 1 at 3.61 and 2 at 3.64 Å). Cr has 4 O (1 at 1.63 and 3 at 1.64 Å) [CrO₄ tetrahedron]. O1 has 1 Cr at 1.64 Å and 5 Cs (4 at 2.89 to 3.06 and 1 at 3.55 Å). O2 has 1 Cr at 1.63 Å and 5 Cs at 3.03 to 3.61 Å. O3 has 1 Cr at 1.64 Å and 5 Cs at 2.97 to 3.36 Å.", "DFT ends in this structure both from the starting structure and from a learned potential's guess.", "Formation energy: −2.286 eV per atom, from bcc Cs (space group Im-3m), bcc Cr (space group Im-3m) and O₂ molecules.", "Magnetism: no moments survive from a start with parallel spins.", "Band gap (LDA): 3.16 eV, indirect, from a point near k = (0, 0.3, 0) to Γ. The least direct gap is 3.20 eV, at a point near k = (0, 0.42, 0.39). Here k is in the reciprocal axes of the conventional cell."]}, "run_times": {"this_calculation": ["The learned potential PET-OMat, first guess at the structure, which DFT may not use (28 atoms): 9 s on 4 vCPUs (AMD EPYC).", "LDA single point, 3 runs (28 atoms): from 37 s (72 k-points) to 64 s (16 k-points, spin-polarised) on 4 vCPUs (AMD EPYC), summing to 2.6 min.", "LDA relaxation, 2 runs (28 atoms): 39 s (12 k-points, 5 steps) and 72 s (16 k-points, 7 steps) on 4 vCPUs (AMD EPYC).", "LDA single point with band energies (28 atoms, 24 k-points, bands at 43 k-points): 9 s on 16 vCPUs (AMD EPYC).", "LDA single point with band energies, 2 runs (28 atoms, 24 k-points): 19 s (bands at 7 k-points) and 25 s (bands at 16 k-points) on 4 vCPUs (AMD EPYC).", "Together these used 24 vCPU-minutes."]}}